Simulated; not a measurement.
{"formula": "LiMnCl4", "space_group": "P-1", "property": "magnetic ground state among collinear orders", "method": {"name": "r²SCAN+U+rVV10 (U = 1.7 eV on Mn)", "program": "dft", "known_error": "On oxides and halides with a U in our tests, it told rightly whether a magnet has a net moment or is an antiferromagnet in 158 of 184, missed measured ordered moments by 0.3 μB on average, and gave an order to 10 of 11 that really have none. Its competing phases and elements may have used any of our builds. Put on one zero, their energies agreed within 0.13 meV per atom in nine of ten, but about one magnetic run in fifty ended in another state."}, "notes": ["The moments are spins alone, and a site's is that within a sphere whose radius is about 0.4 of its atom's shortest bond.", "A label such as Cl1 counts that element's sites, in the structure's order.", "In our tests on five chlorides and bromides, the gap in r²SCAN with a U was up to 1.5 eV too narrow."], "caution": "Some of these results are doubtful; see the notes after them.", "values": {"magnetic_order": "antiferromagnetic", "kind_of_order_is_decided_in_this_method": true, "net_moment_μB_per_formula_unit": 0.0, "site_moments_μB": {"Mn": [3.76, -3.76], "Cl1": [0.07, -0.07], "Cl2": [0.04, -0.04]}, "list_of_orders": [{"order": "the ground state's order (spins opposed in all of the Mn–Mn pairs at 3.63 Å, none at 6.03 Å and all at 6.11 Å)", "energy_meV_per_magnetic_atom": -3.9}, {"order": "spins opposed in all of the Mn–Mn pairs at 3.63 Å, half at 6.03 Å and all at 6.11 Å", "energy_meV_per_magnetic_atom": -3.8}, {"order": "spins opposed in all of the Mn–Mn pairs at 3.63 Å, all at 6.03 Å and all at 6.11 Å", "energy_meV_per_magnetic_atom": -3.6}, {"order": "spins opposed in all of the Mn–Mn pairs at 3.63 Å, none at 6.03 Å and none at 6.11 Å", "energy_meV_per_magnetic_atom": -3.6}, {"order": "parallel spins", "energy_meV_per_magnetic_atom": 0}]}, "structure": {"cell": {"a": 3.629, "b": 6.115, "c": 6.017, "alpha": 100.92, "beta": 102.27, "gamma": 92.24}, "sites": [["Li", "1a", 0, 0, 0], ["Mn", "1e", 0.5, 0.5, 0], ["Cl", "2i", 0.1462, 0.3829, 0.24], ["Cl", "2i", 0.408, 0.1495, 0.7713]], "relaxed_in": "r²SCAN+U+rVV10 (U = 1.7 eV on Mn)", "starting_structure": "a calculated one from the Alexandria database"}, "ground_state": {"method": "r²SCAN+U+rVV10", "program": "dft", "energy_above_hull_meV_per_atom": 0}, "notes_on_the_results": {"notes": ["By their coarse meshes of k-points, the list's energies can be several meV off.", "Spins are opposed in all of the Mn–Mn pairs at 3.63 Å. The spins form alternating (1 −1 0) layers, 3.2 Å apart.", "This is the lowest state found from 16 collinear starts. The list's distances and energies, per Mn, are from rougher runs with fewer k-points, on the structure relaxed from parallel spins. With the two compared states relaxed and with the full k-points, this state lies 4.8 meV per Mn below parallel spins. The list leaves out further states, from −3.4 up.", "The electrons with a U may settle in several states, and this is the lowest that a search found in this cell."]}}